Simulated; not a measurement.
{"material": "amorphous SiO₂/largely crystalline HfO₂ with an oxide layer of 75% Te and 25% La", "family": "dipole layers between amorphous silica and largely crystalline hafnia", "design": {"dopant": "Te", "codopant": "La", "share": 25}, "added_cations_1e14_per_cm2": {"La": 1.81, "Te": 5.44}, "method": "Learned potentials made this structure. NEP89 quenched the two films, and PET-MAD relaxed them, and then, with every mass set to 25 u, melted the middle of the stack at 5000 K, held it at 3200 K for 4.5 ps, cooled it to 1400 K in 9 ps and then to 100 K, and relaxed it. r²SCAN at 500 eV (PAW, Γ point, dipole correction) then relaxed it for up to 12 steps, towards 0.12 eV/Å. Atoms tagged 0 stayed where the potentials put them, and those tagged 2 moved as one body. The undoped stacks' and crystalline oxides' values were calculated beforehand in the DFT code, with the same PAW files. A threshold shift is the vacuum step of a blank, which is the same stack with a layer of HfO₂, less this stack's.", "check_against_measurements": "This method missed its check: for six elements, differences between mean shifts were 0.32 V off, where 0.25 was allowed and predicting no change gives 0.44. That supports a large change's direction, and not its size. The other quantities are unchecked. No measured shift was compared for Te.", "limits": "There is no silicon channel, gate metal or fixed charge, and the layer was put at the interface by hand. The potentials have no explicit long-range electrostatics. PET-MAD's energies favour large dipoles more than r²SCAN's do, so it probably exaggerates differences between layers. The slab's free faces can set its gap. The melt's height is fixed by an assumed volume for each oxide, which the added thickness mostly repeats.", "note": "This is one small glass. Its step scatters from glass to glass by 0.6 to 1.2 V, depending on the layer, so only the mean of many is a prediction. A state's shares are as the DFT code divides it among the atoms, and another division would give other shares.", "zero_of_the_shifts": "The blank only adds HfO₂ to HfO₂, which should shift nothing, yet its vacuum step lies 0.26 ± 0.05 V from that of the stack with no layer, for an unknown cause. So the zero of these shifts is unsure by about that much, and those from the blank were mostly more negative than the measured ones.", "threshold_shift_of_all_cells_V": {"mean": -0.716, "standard_error": 0.081, "cells": 128, "mean_from_the_stack_with_no_layer": -0.451}, "r2SCAN": {"vacuum_step_hafnia_less_silica_eV": -1.216, "slab_gap_eV": 3.36, "highest_filled_state_shares": {"O": 0.75, "Si": 0.03, "Hf": 0.0, "Te": 0.21, "La": 0.0}, "lowest_empty_state_shares": {"O": 0.45, "Si": 0.01, "Hf": 0.08, "Te": 0.44, "La": 0.02}, "threshold_shift_V": -0.154, "largest_force_left_eV_per_angstrom": 0.054, "dopants": {"La": {"effective_coordination_number": 5.86, "oxygen_bond_angstrom": 2.446, "share_of_its_oxygens_on_Si": 0.25, "share_of_its_oxygens_on_Hf": 0.5}, "Te": {"effective_coordination_number": 3.01, "oxygen_bond_angstrom": 1.9, "share_of_its_oxygens_on_Si": 0.47, "share_of_its_oxygens_on_Hf": 0.32}}, "Si_O_Si_bridges": 42, "oxygens_on_one_Si": 12, "O_O_bonds": 0}, "structure_from_the_learned_potentials": {"cell_angstrom": [10.5, 10.5, 30.0], "elements": "O O Si O O O O Si Si O O Si O O O Si O O Si Si Si O O Si O O O Si O O Si Si O O O O O Si Si O O O Si Si O O Si O O Si O O O O O O O O O Si O Si Si O O O O Si Si O O Si Hf O O O Hf Hf O O O Hf O Hf O Hf Hf O O Hf Hf O O O O Hf O O O O Hf Hf O Hf Hf O O O O O O O O O Hf Hf Hf Hf O O O O O Hf O O Hf O O O O Hf O O O Hf Hf O O O Hf O O O O Te Te Te O O O O O Te O O O La Te Te O O O O La O O", "tags": "10001011101011000110110111110011001110110101000100010101111001010000100011221212111121222222212221121212211211221112122212211111111212221122122111111111111111111111111", "positions_angstrom": [[3.023, 2.225, 11.8], [0.514, 7.755, 8.052], [7.578, 5.099, 6.091], [5.448, 2.96, 7.445], [0.376, 2.951, 12.018], [6.96, 9.418, 5.874], [8.774, 8.176, 11.374], [7.237, 5.16, 12.481], [2.77, 0.452, 9.536], [1.35, 4.02, 5.507], [1.634, 0.468, 12.57], [0.034, 3.964, 6.491], [1.409, 1.229, 10.037], [10.431, 7.344, 16.038], [3.249, 5.728, 5.737], [6.077, 6.374, 8.345], [7.47, 6.648, 5.517], [9.798, 6.251, 9.786], [1.361, 1.826, 11.564], [3.808, 7.034, 6.501], [6.314, 3.116, 10.431], [9.514, 2.999, 15.92], [5.039, 7.69, 5.672], [7.515, 9.185, 11.558], [0.665, 3.87, 18.946], [7.783, 10.398, 10.536], [7.43, 2.343, 9.57], [3.219, 5.72, 16.098], [6.71, 7.757, 7.778], [0.316, 5.029, 7.682], [7.871, 0.82, 9.235], [3.24, 0.618, 12.225], [4.504, 6.445, 7.875], [2.979, 3.756, 7.578], [2.344, 5.03, 12.193], [3.552, 10.326, 10.846], [8.736, 5.825, 12.315], [4.164, 3.02, 8.402], [9.642, 6.793, 11.324], [0.739, 7.044, 11.774], [4.05, 3.232, 5.254], [1.896, 6.055, 9.64], [5.555, 2.891, 5.839], [7.258, 0.021, 14.469], [9.461, 0.794, 8.685], [3.743, 1.508, 8.81], [9.966, 0.881, 7.155], [6.022, 6.276, 12.493], [0.534, 10.145, 6.843], [2.902, 4.169, 5.987], [2.411, 9.718, 8.582], [5.949, 6.384, 9.934], [6.595, 4.036, 5.327], [6.075, 0.378, 19.123], [0.008, 2.388, 6.879], [6.025, 8.561, 11.309], [0.37, 5.108, 14.43], [3.667, 7.086, 11.316], [4.371, 0.62, 13.374], [0.559, 6.25, 8.693], [9.084, 4.483, 5.925], [5.323, 7.086, 11.262], [1.488, 8.949, 7.497], [4.916, 3.619, 9.743], [8.576, 0.774, 6.345], [6.12, 1.372, 5.664], [6.996, 5.216, 7.626], [7.029, 0.372, 6.6], [2.165, 6.338, 11.242], [2.605, 8.134, 6.611], [6.599, 0.377, 8.224], [6.583, 7.89, 6.153], [1.875, 2.171, 19.352], [3.119, 9.197, 20.953], [6.652, 5.572, 24.738], [1.733, 0.324, 22.932], [4.598, 3.865, 20.567], [2.844, 9.07, 23.214], [8.557, 3.785, 19.098], [9.51, 3.822, 22.733], [4.628, 2.268, 16.427], [1.948, 5.554, 19.353], [8.405, 2.096, 21.101], [9.844, 3.832, 20.653], [4.21, 2.074, 24.702], [1.748, 8.902, 19.3], [0.257, 0.32, 24.319], [4.263, 0.324, 22.738], [9.458, 2.073, 24.693], [2.847, 2.073, 23.223], [8.094, 5.571, 23.21], [9.457, 5.576, 24.689], [6.653, 9.066, 24.738], [1.785, 9.201, 17.231], [1.401, 2.072, 24.746], [5.508, 0.318, 24.323], [4.26, 3.82, 22.739], [0.389, 8.962, 20.839], [3.174, 5.566, 21.094], [6.979, 3.819, 22.931], [4.44, 7.379, 20.651], [5.507, 7.318, 24.316], [2.884, 7.242, 15.472], [5.508, 3.819, 24.324], [8.095, 2.07, 23.216], [8.618, 0.411, 19.169], [5.874, 8.098, 18.042], [1.73, 3.821, 22.933], [8.393, 5.468, 21.074], [8.196, 7.29, 19.33], [9.507, 7.32, 22.727], [6.98, 0.32, 22.929], [0.456, 5.557, 20.855], [5.676, 8.955, 20.639], [7.2, 2.061, 19.425], [0.255, 3.821, 24.322], [7.315, 9.233, 19.299], [2.844, 5.573, 23.216], [1.399, 5.574, 24.74], [9.511, 0.325, 22.731], [7.482, 1.913, 17.261], [4.258, 7.319, 22.732], [6.652, 2.068, 24.742], [4.603, 0.349, 20.577], [5.677, 2.12, 20.868], [0.452, 2.141, 20.867], [9.92, 0.321, 20.682], [3.149, 1.985, 21.02], [1.94, 1.953, 17.188], [3.146, 7.31, 19.146], [8.724, 0.339, 15.108], [0.255, 7.321, 24.313], [8.404, 9.148, 21.08], [1.726, 7.322, 22.921], [4.21, 9.069, 24.688], [8.094, 9.07, 23.208], [7.323, 5.43, 19.25], [7.7, 5.592, 17.234], [6.978, 7.32, 22.921], [1.402, 9.068, 24.738], [9.74, 7.265, 20.632], [9.459, 9.072, 24.684], [4.208, 5.574, 24.694], [0.932, 0.31, 19.258], [5.915, 2.046, 11.648], [1.358, 8.402, 15.574], [5.289, 2.432, 13.385], [6.882, 8.002, 16.464], [8.158, 9.074, 17.321], [3.119, 4.682, 14.826], [6.659, 1.554, 14.329], [6.021, 3.745, 18.922], [7.514, 9.8, 13.061], [9.198, 1.337, 16.703], [5.644, 5.762, 20.406], [6.881, 4.172, 13.733], [7.082, 4.319, 11.115], [6.282, 3.962, 16.28], [1.626, 4.002, 13.682], [3.446, 0.894, 16.84], [3.485, 0.623, 18.802], [3.207, 3.833, 19.184], [6.293, 9.635, 15.432], [4.738, 5.619, 16.587], [10.153, 5.104, 16.731], [2.05, 5.463, 17.211], [0.58, 7.216, 19.002]]}, "structure_after_r2SCAN": {"cell_angstrom": [10.5, 10.5, 30.0], "elements": "O O Si O O O O Si Si O O Si O O O Si O O Si Si Si O O Si O O O Si O O Si Si O O O O O Si Si O O O Si Si O O Si O O Si O O O O O O O O O Si O Si Si O O O O Si Si O O Si Hf O O O Hf Hf O O O Hf O Hf O Hf Hf O O Hf Hf O O O O Hf O O O O Hf Hf O Hf Hf O O O O O O O O O Hf Hf Hf Hf O O O O O Hf O O Hf O O O O Hf O O O Hf Hf O O O Hf O O O O Te Te Te O O O O O Te O O O La Te Te O O O O La O O", "tags": "10001011101011000110110111110011001110110101000100010101111001010000100011221212111121222222212221121212211211221112122212211111111212221122122111111111111111111111111", "positions_angstrom": [[3.19, 2.243, 11.737], [0.514, 7.755, 8.052], [7.578, 5.099, 6.091], [5.448, 2.96, 7.445], [0.613, 2.996, 12.157], [6.96, 9.418, 5.874], [8.902, 8.218, 11.203], [7.351, 5.22, 12.385], [2.807, 0.43, 9.566], [1.35, 4.02, 5.507], [1.875, 0.51, 12.67], [0.034, 3.964, 6.491], [1.455, 1.182, 10.137], [11.288, 7.528, 16.006], [3.249, 5.728, 5.737], [6.077, 6.374, 8.345], [7.47, 6.648, 5.517], [9.843, 6.194, 9.792], [1.527, 1.83, 11.646], [3.808, 7.034, 6.501], [6.369, 3.187, 10.371], [10.639, 3.028, 15.652], [5.039, 7.69, 5.672], [7.656, 9.205, 11.522], [1.765, 4.107, 18.719], [7.801, 10.482, 10.56], [7.458, 2.396, 9.484], [3.973, 5.949, 15.706], [6.71, 7.757, 7.778], [0.316, 5.029, 7.682], [7.873, 0.854, 9.223], [3.462, 0.67, 12.222], [4.504, 6.445, 7.875], [2.979, 3.756, 7.578], [2.528, 5.042, 11.99], [3.665, 10.328, 10.842], [8.835, 5.917, 12.303], [4.164, 3.02, 8.402], [9.752, 6.835, 11.287], [0.851, 7.076, 11.704], [4.05, 3.232, 5.254], [1.956, 6.117, 9.557], [5.555, 2.891, 5.839], [7.772, 0.146, 14.34], [9.461, 0.794, 8.685], [3.743, 1.508, 8.81], [9.966, 0.881, 7.155], [6.094, 6.279, 12.462], [0.534, 10.145, 6.843], [2.902, 4.169, 5.987], [2.411, 9.718, 8.582], [5.985, 6.426, 9.927], [6.595, 4.036, 5.327], [7.201, 0.623, 18.895], [0.008, 2.388, 6.879], [6.154, 8.589, 11.342], [0.872, 5.305, 14.295], [3.749, 7.187, 11.268], [4.606, 0.676, 13.363], [0.559, 6.25, 8.693], [9.084, 4.483, 5.925], [5.401, 7.142, 11.26], [1.488, 8.949, 7.497], [4.947, 3.666, 9.706], [8.576, 0.774, 6.345], [6.12, 1.372, 5.664], [6.996, 5.216, 7.626], [7.029, 0.372, 6.6], [2.278, 6.398, 11.144], [2.605, 8.134, 6.611], [6.599, 0.377, 8.224], [6.583, 7.89, 6.153], [2.978, 2.429, 19.108], [4.271, 9.451, 20.702], [7.826, 5.84, 24.489], [2.907, 0.592, 22.683], [5.697, 4.115, 20.319], [4.018, 9.338, 22.965], [9.666, 4.103, 18.812], [10.683, 4.09, 22.485], [5.513, 2.441, 16.1], [3.051, 5.813, 19.098], [9.542, 2.373, 20.826], [10.959, 4.086, 20.4], [5.383, 2.342, 24.453], [2.862, 9.141, 19.076], [1.431, 0.588, 24.07], [5.437, 0.592, 22.489], [10.632, 2.341, 24.444], [4.02, 2.341, 22.974], [9.268, 5.839, 22.961], [10.63, 5.844, 24.44], [7.827, 9.334, 24.49], [2.787, 9.376, 16.993], [2.574, 2.34, 24.497], [6.682, 0.586, 24.074], [5.434, 4.088, 22.49], [1.53, 9.219, 20.622], [4.312, 5.829, 20.835], [8.153, 4.087, 22.682], [5.575, 7.645, 20.38], [6.681, 7.586, 24.068], [3.598, 7.458, 15.077], [6.681, 4.087, 24.075], [9.269, 2.338, 22.967], [9.739, 0.661, 18.898], [6.921, 8.19, 17.993], [2.904, 4.089, 22.684], [9.528, 5.732, 20.831], [9.356, 7.54, 19.074], [10.681, 7.588, 22.478], [8.154, 0.588, 22.68], [1.592, 5.796, 20.62], [6.824, 9.225, 20.444], [8.318, 2.32, 19.164], [1.429, 4.089, 24.073], [8.428, 9.472, 19.089], [4.018, 5.841, 22.967], [2.573, 5.842, 24.491], [10.685, 0.593, 22.482], [8.513, 2.183, 17.005], [5.432, 7.587, 22.483], [7.826, 2.336, 24.494], [5.74, 0.607, 20.336], [6.814, 2.383, 20.609], [1.583, 2.398, 20.627], [11.052, 0.576, 20.424], [4.295, 2.26, 20.756], [2.954, 2.127, 16.975], [4.256, 7.556, 18.894], [9.291, 0.587, 14.74], [1.429, 7.589, 24.065], [9.554, 9.412, 20.825], [2.9, 7.59, 22.673], [5.384, 9.337, 24.44], [9.268, 9.338, 22.959], [8.406, 5.724, 19.037], [8.606, 5.865, 16.993], [8.152, 7.588, 22.672], [2.575, 9.336, 24.49], [10.884, 7.514, 20.396], [10.633, 9.34, 24.435], [5.382, 5.842, 24.445], [2.065, 0.552, 19.038], [6.007, 2.15, 11.599], [2.119, 8.612, 15.4], [5.578, 2.482, 13.405], [7.751, 8.181, 16.314], [9.064, 9.287, 17.05], [3.638, 4.86, 14.535], [7.09, 1.585, 14.021], [7.107, 4.015, 18.687], [7.833, 9.691, 13.054], [10.084, 1.394, 16.312], [6.77, 6.011, 20.208], [7.122, 4.204, 13.638], [7.184, 4.398, 11.01], [7.07, 4.219, 16.138], [2.029, 4.085, 13.577], [4.403, 1.028, 16.601], [4.61, 0.847, 18.535], [4.318, 4.094, 18.91], [6.959, 9.862, 15.521], [5.532, 5.877, 16.084], [11.043, 5.222, 16.622], [2.966, 5.743, 16.976], [1.696, 7.472, 18.799]]}, "run_times": ["melt and quench of 2 cells with the learned potential PET-MAD, 64 runs (167 atoms): 2,096 to 5,328 s each on 4 vCPUs (AMD EPYC, Intel Xeon).", "r²SCAN relaxation, 128 runs (167 atoms): 142 to 1,165 s each on 16 vCPUs (AMD EPYC, Intel Xeon).", "HSE06 single point, 4 runs (167 atoms): 651 to 1,505 s each on 16 vCPUs (AMD EPYC, Intel Xeon)."]}